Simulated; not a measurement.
{"formula": "Y3CuGeS7", "space_group": "P6_3", "property": "point defect", "of": {"defect": "Mg on Y's site"}, "method": {"name": "HSE06 supercell at one k-point, with the atoms held where r²SCAN left them after a search in PBEsol, and corrected for its size", "program": "VASP 6.6.1, with our DFT code for the band gap and the permittivities, and pydefect 0.10.1 for the correction", "known_error": "Only two deep acceptors' levels were checked, which were 0.06 and 0.13 eV deeper than measured; it binds localised holes less deeply than our study in r²SCAN, by up to 2 eV in the widest gaps."}, "notes": ["Charges from +1 to −1 were calculated, in a supercell of 48 atoms whose images lie 9.8 Å apart. There, at one mean-value k-point, away from Γ, VASP relaxed nine defect structures with PBEsol, and then, with r²SCAN, the best at each charge that the defect held. A relaxation stops, often at its first step in the second functional, once it is predicted to gain under 4 meV more in the first or 8 meV in the second, and that gain is counted. One that runs out of steps may have up to 50 meV left. The size correction (after Kumagai and Oba) uses a static permittivity of 14.6 to 16.4 by axis.", "Only the nearest neighbours are listed, so longer bonds may be left out.", "The remaining notes are on the crystal's structure and ground state.", "r²SCAN puts Cu's and Ag's filled d levels too high, so such a compound's gap is typically 0.6 to 1.1 eV too narrow, and can close."], "caution": "Some of these results are doubtful; see the notes after them.", "structure": {"cell": {"a": 9.844, "c": 5.855}, "sites": [["Y", "6c", 0.1359, 0.3582, 0], ["Cu", "2a", 0, 0, 0.0673], ["Ge", "2b", "1/3", "2/3", 0.4185], ["S", "2b", "1/3", "2/3", 0.7929], ["S", "6c", 0.0987, 0.577, 0.2593], ["S", "6c", 0.1013, 0.2581, 0.5462]], "relaxed_in": "r²SCAN", "starting_structure": "a calculated one from the Materials Project"}, "values": {"host_band_gap_eV": 2.86, "stable_charges": [0, -1], "further_charges_may_be_stable": true, "transition_levels": [{"charges": "0/-1", "above_valence_band_eV": 0.52, "below_conduction_band_eV": 2.34}]}, "ground_state": {"method": "r²SCAN", "program": "our DFT code", "energy_above_hull_meV_per_atom": 0, "magnetic_order": "none"}, "notes_on_the_results": {"notes": ["VASP then ran HSE06 on four of the defect's structures and on the perfect cell, with the atoms held. Those are the states that were stable in r²SCAN or might become so, and the hybrid hasn't tested any other charge. The valence-band top is the perfect cell's highest level, moved by r²SCAN's step from its k-point to the true top, and the gap of 2.9 eV is HSE06's by our DFT code.", "As the Fermi level rises through the gap, the defect's charge goes from 0 to −1. (0/−1) lies 0.52 eV above the valence-band top and 2.34 eV below the conduction-band bottom. No positive state was found to be stable in the gap (but no starting structure put a second hole into the first one's distortion).", "Counting from the valence-band top, the study from r²SCAN's energies, in the same gap, has (0/−1) at 0.63 eV. That study's energy at a charge of 0 isn't plain r²SCAN's, whose self-interaction tends to spread a carrier. The trapped hole's energy is taken from its orbital, as calculated in the same structure without that carrier.", "At a charge of −1, it has 7 S at 2.68 to 3.10 Å and 1 Cu at 3.14 Å, where Y had 8 S at 2.74 to 3.31 Å and 1 Cu at 3.11 Å (of which 1 S is now 3.53 Å away). At a charge of 0, with one unpaired electron and 48% of the atoms' spin on one Cu, it has 6 S at 2.57 to 3.03 Å, where Y had 8 S at 2.74 to 3.31 Å and 1 Cu at 3.11 Å (of which 1 Cu is now 3.34 Å away and 2 S are now 3.44 to 3.86 Å away), and lies 0.5 Å off the site.", "With self-interaction taken out, the study in r²SCAN traps a hole 0.63 eV from the valence-band top, at a charge of 0. Methods can differ by half an eV or more on such a carrier, even on one structure.", "HSE06 often makes so wide a gap too narrow, by a few tenths of an eV or, in the widest, by over 2 eV, so levels may lie further from one edge or both than is given, and one just inside the true gap may be missed."]}, "run_times": {"this_property": ["Our DFT code, r²SCAN single point (24 atoms, 36 k-points): 18 s on 4 vCPUs (AMD EPYC).", "Our DFT code, HSE06 single point with band energies (24 atoms, 36 k-points, bands at 3 k-points): 3.8 min on 16 vCPUs (AMD EPYC).", "Our DFT code, r²SCAN single point with band energies (24 atoms, 45 k-points, bands at 4 k-points): 28 s on 4 vCPUs (AMD EPYC).", "Our DFT code, r²SCAN DFPT Γ-point phonons, permittivity and Born charges with their ground state (24 atoms, 45 k-points, further k-points of its own for the field's response): 2.0 min on 16 vCPUs (AMD EPYC).", "pydefect, finite-size charge corrections, 20 runs: 2 to 4 s each on 4 vCPUs, summing to 50 s.", "Its runs, timed or not, include those on the perfect crystal, and the semilocal search for the defect's structures."]}}